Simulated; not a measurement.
{"step": "CH2N(CH)CHC* → CH2N(C)CHC* + H*", "face": "δ-Ni₂Si(100)", "about": "Part of a network of reactions for the thermal atomic layer deposition of Ni2Si on itself. The slab was cut from the crystal at rev-vdW-DF2's lattice (a = 5.016, b = 3.715, c = 7.040 Å), and is 6.9 Å thick, with its lowest 44% of atoms held and Ni outermost. In rev-vdW-DF2 it had the lowest surface energy, by only 1 to 3%, of 57 endings of 9 low-index faces that aren't polar, each in its smallest cell, at chemical potentials midway between those of the film's equilibria with its two neighbouring solids. In rev-vdW-DF2's tests of this slab with Cl, CO and an adatom, a finer k-mesh than the energies' moved an energy of adsorption by up to 0.007 eV (0.5%), a wider cell (where the site was the same) by 0.009 eV (0.7%), and more held layers by 0.07 eV (5.0%), where the percentages are of those energies' mean size. The film is taken to be this form of the crystal, though it may grow in another, or be amorphous.", "method": "Plane-wave PAW DFT in our DFT code. rev-vdW-DF2 made the structures and vibrations, from starts that learned potentials proposed, and r²SCAN+rVV10, optB88-vdW and RPBE are single points on those structures. optB88-vdW is close kin to rev-vdW-DF2, so their agreement shows little, and RPBE has no dispersion, so it binds large fragments too weakly. A star marks what is adsorbed. Each fragment is alone in its cell on a clean face, where a film that grows is crowded and rough. Energies are electronic, with no zero-point energy unless they say so. The slab is Ni48Si24, with its lowest 32 atoms held, in a cell of 1.05 nm² by 22.5 Å, with a dipole correction. Its k-mesh is 2×2 shifted for structures and 3×3 for energies, which are extrapolated from a Gaussian smearing of 0.2 eV. Each energy had a search for lower electronic states. rev-vdW-DF2's also tested for a magnet, and the other methods have spin only where it found one. Wavenumbers are with the slab held still, so by the reduced mass the stretch of a bond to one of its atoms is too low, by up to about half where that atom is much the lighter. Reactants and products are each at their lowest found, and apart, from runs that aren't among those timed here. Atoms count as bonded within 1.22 times the sum of their covalent radii plus 0.1 Å, and hollows of different stacking aren't told apart.", "search": "The learned potential PET-MAD began 18 scans and 40 guesses with the bonds half made, and refined the lowest, which it also tried at 24 other places. Another learned potential climbed from 32 copies of the lowest tops. DFT tried 3 of the lowest paths, and a lower one may exist. Moves between sites and conformers are taken to be faster than the step. One calculator jumped between all these structures, which is the likely cause of any warning on its trajectory's energy.", "known_errors": ["Against 15 barriers of small molecules on Ru, Rh, Ir and NiAl, derived from measurements (three are those of functionals that match molecular beams, one of them RPBE), the mean absolute error was 0.41 eV (46% of the mean size) in rev-vdW-DF2, 0.50 (55%) in r²SCAN+rVV10, 0.35 (39%) in optB88-vdW and 0.16 (18%) in RPBE. On average rev-vdW-DF2 put the 7 from the gas 0.56 eV (77%) too low, the 5 splittings on the surface 0.29 eV (31%) too low and the 3 recombinations 0.28 eV (22%) too high. In rev-vdW-DF2, 29 differences between them of over 0.2 eV (0.87 on average) were 58% off, and 86% had the right sign. So rev-vdW-DF2 missed our pass mark (0.2 eV and 25%, with differences under 50% off and 85% right in sign). RPBE met it. Trends between faces are barely tested. No measured case had a halogen, a precursor or a large ligand, or was on Mo or a silicide.", "A random 162 steps were searched again on PET-MAD alone, about three times as hard and from another seed. In rev-vdW-DF2 its top was over 0.1 eV lower (about 14% of a typical barrier) in 24, and that much higher in 11. Only 10 of the lower ones were converged saddles that lead to the products, and those were at most 0.5 eV lower.", "As a test of the program alone, VASP made r²SCAN+rVV10 single points on the same structures for 1099 steps of smaller fragments without spin. Its barriers differed from our DFT code's by a mean 0.004 eV (0.6% of their mean size), and by at most 0.03."], "outcome": "The top is a saddle that was converged on DFT's forces, with a negative curvature along its mode. DFT relaxations from its two sides gave the structures before and after it. Those could stop at 0.05 eV/Å, so either may be a shelf and no true minimum.", "top_above_the_reactants_eV": {"rev-vdW-DF2": 0.69, "r²SCAN+rVV10": 0.63, "optB88-vdW": 0.78, "RPBE": 0.96, "range": "0.33 eV, 43% of their mean size (0.15 eV without RPBE)"}, "reaction_energy_eV": {"rev-vdW-DF2": 0.41, "r²SCAN+rVV10": 0.39, "optB88-vdW": 0.46, "RPBE": 0.41, "range": "0.07 eV, 17% of their mean size (0.07 eV without RPBE)", "signs": "agree"}, "rates": {"about": "By transition-state theory, at kT/h over the highest in free energy of the top and the two sides, with no tunnelling, diffusion or count of equivalent paths. Where two fragments meet, a constant is per site, and is to be multiplied by both coverages. The adsorbate's atoms vibrate harmonically on a rigid slab, with imaginary modes and those under 50 cm⁻¹ raised to that, which understates the entropy of what is loosely bound.", "°C": [200, 300, 400], "forward": {"rev-vdW-DF2_zero_point_change_to_the_top_eV": -0.12, "rev-vdW-DF2_prefactor_over_the_top_at_300_°C_per_s": "6.7e+12", "log10_rate_constant_per_s": {"rev-vdW-DF2": [6.7, 7.8, 8.6], "r²SCAN+rVV10": [7.4, 8.4, 9.1], "optB88-vdW": [5.8, 7.1, 8.0], "RPBE": [3.8, 5.4, 6.6], "range": [3.6, 3.0, 2.5], "range_without_RPBE": [1.6, 1.3, 1.1]}}, "backward": {"rev-vdW-DF2_zero_point_change_to_the_top_eV": -0.03, "rev-vdW-DF2_prefactor_over_the_top_at_300_°C_per_s": "7.0e+12", "log10_rate_constant_per_s": {"rev-vdW-DF2": [10.0, 10.6, 10.9], "r²SCAN+rVV10": [10.5, 10.9, 11.2], "optB88-vdW": [9.7, 10.3, 10.7], "RPBE": [7.2, 8.2, 8.9], "range": [3.3, 2.7, 2.3], "range_without_RPBE": [0.8, 0.6, 0.5]}}}, "in_rev-vdW-DF2": {"apart": {"CH2N(CH)CHC*": "C to 2 Ni and 1 Si; C to 1 Ni (×2); C to 2 Ni", "CH2N(C)CHC*": "C to 2 Ni and 1 Si (×2); C to 1 Ni (×2)", "H*": "H to 2 Ni"}, "along_the_path": {"before": {"eV_against_the_top_on_the_structures_mesh": -0.61, "parting_C5–H6_Å": 1.1, "bonded": "C to 3 Ni and 1 Si; C to 1 Ni and 1 Si; C to 1 Ni"}, "top": {"eV_against_the_top_on_the_structures_mesh": 0.0, "parting_C5–H6_Å": 1.75, "bonded": "C to 3 Ni and 1 Si; C to 2 Ni and 1 Si; H to 1 Ni; C to 1 Ni"}, "after": {"eV_against_the_top_on_the_structures_mesh": -0.11, "parting_C5–H6_Å": 2.51, "bonded": "C to 3 Ni and 1 Si; C to 2 Ni and 1 Si; H to 1 Ni; C to 1 Ni"}}, "at_the_top": {"bonds_to_the_slab_Å": {"C1–Si(s)": [1.9], "C1–Ni(s)": [1.95, 2.01, 2.17], "C5–Si(s)": [1.82], "C5–Ni(s)": [1.85, 2.14], "H6–Ni(s)": [1.5], "C7–Ni(s)": [2.04]}, "own_bonds_Å": {"C1–C2": 1.43, "C2–H3": 1.09, "C2–N4": 1.38, "N4–C5": 1.39, "N4–C7": 1.47, "C7–H8": 1.1, "C7–H9": 1.1}, "bader_charge_e": -2.08, "bader_charges_e": {"C1": -0.99, "C2": 0.38, "H3": 0.07, "N4": -1.11, "C5": -0.52, "H6": -0.08, "C7": 0.11, "H8": 0.04, "H9": 0.02}, "work_function_eV": {"clean": 4.95, "with_it": 4.63}, "d_band_centre_of_the_bonded_atoms_when_clean_eV": -1.58, "largest_move_of_a_slab_atom_Å": 0.73, "wavenumbers_cm-1": "583i 204 243 279 320 349 376 409 451 505 538 623 660 725 764 927 1004 1070 1149 1182 1285 1364 1406 1875 2952 3031 3067", "structure_Å": "C1 0.00 0.00 0.20; C2 0.92 0.34 1.24; H3 1.17 -0.37 2.03; N4 1.59 1.54 1.34; C5 1.21 2.58 0.50; H6 1.66 3.94 1.52; C7 2.99 1.54 1.76; H8 3.21 2.47 2.31; H9 3.19 0.66 2.38; Ni(s) 0.57 0.51 -1.83; Si(s) -1.24 -1.43 0.06; Ni(s) -1.55 0.83 -0.62; Ni(s) 1.09 -1.50 -0.57; Ni(s) 2.25 2.29 -1.35; Si(s) -0.15 2.62 -0.70; Ni(s) 1.71 4.31 0.07; Ni(s) 4.20 1.61 0.11"}}, "run_times": ["a search for a fragment's poses with the learned potential PET-MAD (81 atoms): 587 s on 16 vCPUs (Intel Xeon).", "a search for a step's saddles with the learned potential PET-MAD (81 atoms): 875 s on 16 vCPUs (Intel Xeon).", "rev-vdW-DF2 search for a saddle and its ends in our DFT code, with the learned potential PET-MAD choosing the steps, 2 runs (81 atoms): 1,262 to 1,399 s each on 16 vCPUs (Intel Xeon).", "rev-vdW-DF2 relaxation of a slab in our DFT code (72 atoms): 23 s on 16 vCPUs (AMD EPYC).", "rev-vdW-DF2 single point on a slab in our DFT code, with a search for lower electronic states, 3 runs (72 to 81 atoms): 21 to 235 s each on 16 vCPUs (AMD EPYC).", "r²SCAN+rVV10 single point on a slab in our DFT code, with a search for lower electronic states, 2 runs (72 to 81 atoms): 89 to 450 s each on 16 vCPUs (AMD EPYC, Intel Xeon).", "optB88-vdW single point on a slab in our DFT code, with a search for lower electronic states, 2 runs (72 to 81 atoms): 32 to 47 s each on 16 vCPUs (AMD EPYC).", "RPBE single point on a slab in our DFT code, with a search for lower electronic states, 2 runs (72 to 81 atoms): 26 to 29 s each on 16 vCPUs (AMD EPYC).", "searches for saddles and their ends with a learned potential, and not DFT (81 atoms): 9 s on one shared H100.", "rev-vdW-DF2 force constants of an adsorbate by finite differences in our DFT code, 2 runs (81 atoms): 312 to 333 s each on 16 vCPUs (AMD EPYC)."]}